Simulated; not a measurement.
{"title": "On α-AlF₃(11-20), one Al atom takes 3 H in exchange for the surface's halide", "sort": "ligand exchange", "process": "A model of a step in thermal atomic layer etching. Materials and reagents are varied systematically, so this pair needn't be a known or workable etch.", "surface": "α-AlF₃(11-20). The reacting atom is one of the top Al atoms, chosen for its low coordination. It starts with 5 F as neighbours, of which 1 F is terminal.", "notation": "Each energy is that of its equation's right side less the left, so it's negative where energy is released. What isn't in square brackets is a gas.", "series": [{"series": "On fluorides and fluorinated surfaces, a metal atom takes 3 H in exchange for the surface's halide", "what_changes": "the surface", "here": "α-AlF₃(11-20)"}, {"series": "On surfaces of AlF₃, a metal atom takes 3 H in exchange for the surface's halide", "what_changes": "the face or the site", "here": "α-AlF₃(11-20)"}, {"series": "On α-AlF₃(11-20), one Al atom takes 3 of an anionic ligand in exchange for the surface's halide", "what_changes": "the ligand", "here": "H"}, {"series": "On α-AlF₃(11-20), one Al atom takes one H after another", "what_changes": "their number", "here": 3}, {"series": "On fluorides and fluorinated surfaces, a metal atom takes as many H as its valence", "what_changes": "the surface", "here": "α-AlF₃(11-20)"}], "method": {"slab": "The slab was cut from the crystal, at r²SCAN+rVV10's lattice, as a stoichiometric and nonpolar one whose ending the learned potential PET-MAD chose. Both its sides were relaxed in r²SCAN+rVV10 before its lowest atoms were held. For this record DFT relaxed all but the 20 held atoms of the slab's 128 (Al₃₂F₉₆), in a periodic cell of 11.85 by 12.49 Å at 69° (1.39 nm²) that is 30 Å high.", "dft": "Plane-wave PAW DFT in our DFT code, with a cutoff of 570 eV (around which the plane waves fade out), the Γ point alone, Gaussian smearing of 0.02 eV and a dipole correction. Each gas is one molecule in a box, at the same cutoff. Structures were converged on r²SCAN+rVV10's own forces, to 0.03 eV/Å unless a doubt says otherwise, by our optimiser, in which a learned potential only chooses the next point. Each energy is then a single point with a search for lower electronic states, magnetic ones included. The values in HSE06-D3(BJ), rev-vdW-DF2, RPBE and ωB97M-V are such single points on r²SCAN+rVV10's structures, and not those methods' own minima or saddles. RPBE has no dispersion term, so can put a state that dispersion binds, as it does a large adsorbed molecule, far too high.", "search": "Each changed surface was searched with the potential PET-MAD-S 1.6, learned from r²SCAN without spin, with D3(BJ) added, in 432 to 480 relaxations from random starts, short hot dynamics, ligands placed anew and hops of anions. Only forms in which every ligand is whole and bonded to the reacting atom, and no other metal atom has moved by over 1.6 Å, were counted. Those counts include a deeper search, from new starts and with more moves of anions, for the surface with 2 H on its Al atom and 2 F fewer, the surface with 3 H on its Al atom and 3 F fewer and the surface without its Al atom and 3 F. The vacancy was also searched without the limit on moves. Molecules' shapes and spins were searched with the learned potential OrbMol-v2. DFT relaxed the lowest one or few of each, and its own lowest is given. A lower form may exist.", "crystal": "The bulk crystal is AlF₃ in the space group R-3c, relaxed in r²SCAN+rVV10, with a 5×5×5 mesh of k-points."}, "known_errors": ["This sort missed our check against the temperatures at which chlorosilanes and TiCl₄ begin to etch fluoride powders, which tests only an order. Over 17 cases, the energy of an atom's whole removal from one flat face in r²SCAN+rVV10 put 28 of 38 like pairs (74%) in the measured order, where the mark was 75% and chance gives 50%. Those cases rest on seven slabs, and no other ligand or sort of surface was tested.", "A search with twice the effort and another seed led DFT to a form of one of the changed surfaces over 0.1 eV lower in 11 of 46 repeated cases (by up to 1.33 eV). Those repeats were made without any deeper search. On halides, slabs with 1.5 to 2.1 times the atoms changed 12 cases' energies by 0.076 eV on average (2.1% of their mean size), and by at most 0.22. VASP, on the same structures and where it found the same total moments, changed 26 cases' energies by 0.035 eV on average (1.3% of their mean size), and by at most 0.18. A finer k-mesh changed 24 cases' energies by 0.007 eV on average (0.2% of their mean size), and by at most 0.08.", "With two or more ligands on the atom, one search alone can miss a far lower form. ", "Molecules and crystals passed our check of the changes between like cases, against measured or tabulated enthalpies, which include the vibrations that these energies lack. r²SCAN+rVV10's mean errors, with their shares of the enthalpies' mean size, were 0.17 eV (5%) for 19 sublimations of halides, 0.10 eV (9%) for 13 gaseous dimers and adducts, 0.31 eV (33%) for 9 gas reactions that each exchange two to four F for Cl (half of it from InF₃ alone) and 0.33 eV (35%) for 4 reactions that form gaseous acetylacetonates. In the first two groups its values mostly lie above the enthalpies. On r²SCAN+rVV10's structures the four shares were 4, 8, 50 and 52% in HSE06-D3(BJ); 11, 10, 39 and 46% in rev-vdW-DF2; 43, 42, 41 and 53% in RPBE; 4, 5, 35 and 24% in ωB97M-V.", "Energies are electronic ones, extrapolated to no smearing, with no zero-point, thermal or entropy terms and no spin–orbit coupling. They hold for this slab and coverage, and the slab's size wasn't varied for this case.", "These are differences between minima. No barrier was calculated, nor any decomposition of the ligands, and each gas is the one written molecule, though some would condense or form larger ones."], "values": [{"quantity": "energy to take up the last ligand from its acid", "definition": "[the surface with 2 H on its Al atom and 2 F fewer] + H₂ → [the surface with 3 H on its Al atom and 3 F fewer] + HF", "eV": {"r²SCAN+rVV10": 2.34, "HSE06-D3(BJ)": 2.06, "rev-vdW-DF2": 2.14, "RPBE": 1.85, "ωB97M-V": 2.25}, "agreement": "The 4 methods with dispersion agree on the sign, and span 0.28 eV, or 12% of r²SCAN+rVV10's value. RPBE, without dispersion, has the same sign as r²SCAN+rVV10."}, {"quantity": "energy for the atom to leave with its ligands", "definition": "[the surface with 3 H on its Al atom and 3 F fewer] → [the surface without its Al atom and 3 F] + AlH₃", "eV": {"r²SCAN+rVV10": 3.12, "HSE06-D3(BJ)": 2.99, "rev-vdW-DF2": 2.7, "RPBE": 1.81, "ωB97M-V": 2.91}, "agreement": "The 4 methods with dispersion agree on the sign, and span 0.42 eV, or 13% of r²SCAN+rVV10's value. RPBE, without dispersion, has the same sign as r²SCAN+rVV10."}, {"quantity": "energy for the atom to leave as its plain halide", "definition": "[the starting surface] → [the surface without its Al atom and 3 F] + AlF₃", "eV": {"r²SCAN+rVV10": 4.28, "HSE06-D3(BJ)": 3.91, "rev-vdW-DF2": 3.52, "RPBE": 2.24, "ωB97M-V": 4.06}, "agreement": "The 4 methods with dispersion agree on the sign, and span 0.76 eV, or 18% of r²SCAN+rVV10's value. RPBE, without dispersion, has the same sign as r²SCAN+rVV10."}, {"quantity": "energy of the whole removal from this site", "definition": "[the starting surface] + 3 H₂ → [the surface without its Al atom and 3 F] + AlH₃ + 3 HF", "eV": {"r²SCAN+rVV10": 9.62, "HSE06-D3(BJ)": 8.72, "rev-vdW-DF2": 8.63, "RPBE": 7.03, "ωB97M-V": 9.11}, "agreement": "The 4 methods with dispersion agree on the sign, and span 0.99 eV, or 10% of r²SCAN+rVV10's value. RPBE, without dispersion, has the same sign as r²SCAN+rVV10."}, {"quantity": "energy of the vacancy's healing", "definition": "[the surface without its Al atom and 3 F] → [the surface without its Al atom and 3 F, with its other metal atoms free to change sites]", "eV": {"HSE06-D3(BJ)": -0.85, "rev-vdW-DF2": -0.84, "RPBE": -0.67, "ωB97M-V": -0.92}}, {"quantity": "energy of the whole removal from the bulk crystal", "definition": "[one Al atom's share of the bulk crystal] + 3 H₂ → AlH₃ + 3 HF", "eV": {"r²SCAN+rVV10": 8.78, "HSE06-D3(BJ)": 7.95, "rev-vdW-DF2": 7.94, "RPBE": 6.61, "ωB97M-V": 8.31}, "agreement": "The 4 methods with dispersion agree on the sign, and span 0.84 eV, or 10% of r²SCAN+rVV10's value. RPBE, without dispersion, has the same sign as r²SCAN+rVV10."}, {"quantity": "dimerisation energy of the product", "definition": "2 AlH₃ → (AlH₃)₂", "eV": {"r²SCAN+rVV10": -1.8, "HSE06-D3(BJ)": -1.74, "rev-vdW-DF2": -1.59, "RPBE": -1.48, "ωB97M-V": -1.58}, "agreement": "The 4 methods with dispersion agree on the sign, and span 0.22 eV, or 12% of r²SCAN+rVV10's value. RPBE, without dispersion, has the same sign as r²SCAN+rVV10."}, {"quantity": "energy to take up the last ligand from another reagent", "definition": "[the surface with 2 H on its Al atom and 2 F fewer] + SiH₄ → [the surface with 3 H on its Al atom and 3 F fewer] + SiH₃F", "eV": {"r²SCAN+rVV10": 1.19, "HSE06-D3(BJ)": 1.06, "rev-vdW-DF2": 1.03, "RPBE": 0.88, "ωB97M-V": 1.15}, "agreement": "The 4 methods with dispersion agree on the sign, and span 0.16 eV, or 13% of r²SCAN+rVV10's value. RPBE, without dispersion, has the same sign as r²SCAN+rVV10."}, {"quantity": "energy of the whole removal from this site by that reagent", "definition": "[the starting surface] + 3 SiH₄ → [the surface without its Al atom and 3 F] + AlH₃ + 3 SiH₃F", "eV": {"r²SCAN+rVV10": 6.15, "HSE06-D3(BJ)": 5.73, "rev-vdW-DF2": 5.33, "RPBE": 4.11, "ωB97M-V": 5.8}, "agreement": "The 4 methods with dispersion agree on the sign, and span 0.82 eV, or 13% of r²SCAN+rVV10's value. RPBE, without dispersion, has the same sign as r²SCAN+rVV10."}], "notes": ["In the search for the surface with 3 H on its Al atom and 3 F fewer, the learned potential met a form 0.61 eV below its own lowest, in which a ligand was no longer bonded to the reacting atom, and which DFT didn't calculate. That form was passed over, so the state may be metastable.", "With 3 H, 1 H lies under the surface, and no way there was calculated. So that state's energy isn't that of binding on top.", "The energies of leaving and removal are to the vacancy at the atom's own site. Adding the energy of healing gives them once its neighbours have moved."], "states": {"about": "All of these are r²SCAN+rVV10's, unless a key names another method. An atom's number is its place in the cell, and a bonded neighbour is any atom within about 1.3 times the sum of the covalent radii. A slab's gap and edges are those of the whole thin slab at its k-points, surface states and underside included, so they aren't the material's own. Where a molecule has no bound empty level, its LUMO is a state of its box. The dipole is the whole cell's, and is positive where its positive end is on top. Numbers differ from state to state. Positions are those of the reacting atom, its ligands and their bonded neighbours, or of the atoms around a vacancy, with the vacuum along +z.", "each": [{"state": "the starting surface", "formula": "Al₃₂F₉₆", "bonded_neighbours_Å": {"Al32": "F117 1.64, F90 1.76, F87 1.79, F86 1.81, F102 1.83"}, "bonds_that_tie_it_to_the_surface_Å": {"Al32": [1.76, 1.79, 1.81, 1.83]}, "bader_charges_e": {"Al32": 2.65}, "gap_eV": {"r²SCAN+rVV10": 7.12, "HSE06-D3(BJ)": 8.54}, "band_edges_from_the_vacuum_eV": {"r²SCAN+rVV10": {"highest_filled": -10.54, "lowest_empty": -3.43}, "HSE06-D3(BJ)": {"highest_filled": -11.74, "lowest_empty": -3.2}}, "dipole_e_Å": 0.0, "positions_Å": "Al32 2.21 5.83 14.37; F86 1.20 7.26 14.83; F87 0.74 5.15 13.60; F90 2.78 6.72 12.96; F102 3.07 4.34 13.75; F117 3.17 5.92 15.69"}, {"state": "the surface with 2 H on its Al atom and 2 F fewer", "formula": "Al₃₂H₂F₉₄", "other_starts_relaxed_by_dft_lie_higher_by_eV": [0.01, 0.06], "bonded_neighbours_Å": {"Al32": "H128 1.56, H127 1.79, F89 1.78, F86 1.79, F116 1.86"}, "bonds_that_tie_it_to_the_surface_Å": {"Al32": [1.78, 1.79, 1.86]}, "ligands'_bonds_to_metal_atoms_Å": ["H: H127–Al30 1.68, H127–Al32 1.79", "H: H128–Al32 1.56"], "rise_from_its_starting_place_Å": 0.07, "bader_charges_e": {"Al32": 2.5, "H127": -0.78, "H128": -0.7, "sum over the ligands": -1.49}, "gap_eV": {"r²SCAN+rVV10": 5.59, "HSE06-D3(BJ)": 6.47}, "dipole_e_Å": 0.1}, {"state": "the surface with 3 H on its Al atom and 3 F fewer", "formula": "Al₃₂H₃F₉₃", "other_starts_relaxed_by_dft_lie_higher_by_eV": [0.11, 0.14], "bonded_neighbours_Å": {"Al32": "H128 1.56, H126 1.68, H127 1.76, F86 1.81, F115 1.85"}, "bonds_that_tie_it_to_the_surface_Å": {"Al32": [1.81, 1.85]}, "ligands'_bonds_to_metal_atoms_Å": ["H: H126–Al21 1.68, H126–Al32 1.68", "H: H127–Al30 1.69, H127–Al32 1.76", "H: H128–Al32 1.56"], "rise_from_its_starting_place_Å": -0.05, "bader_charges_e": {"Al32": 2.45, "H126": -0.79, "H127": -0.79, "H128": -0.7, "sum over the ligands": -2.28}, "gap_eV": {"r²SCAN+rVV10": 5.59, "HSE06-D3(BJ)": 6.47}, "band_edges_from_the_vacuum_eV": {"r²SCAN+rVV10": {"highest_filled": -8.87, "lowest_empty": -3.27}, "HSE06-D3(BJ)": {"highest_filled": -9.51, "lowest_empty": -3.04}}, "dipole_e_Å": 0.07, "positions_Å": "Al21 4.18 7.26 12.10; Al30 0.26 8.64 14.35; Al32 2.26 5.90 14.32; F86 0.77 5.20 13.56; F115 3.13 4.37 13.73; H126 2.85 6.71 12.98; H127 1.31 7.34 14.64; H128 2.92 5.91 15.73"}, {"state": "H₂", "formula": "H₂", "bonded_neighbours_Å": {"H1": "H2 0.74"}, "bader_charges_e": {"H1": 0.0, "H2": 0.0}}, {"state": "HF", "formula": "HF", "bonded_neighbours_Å": {"H1": "F2 0.92"}, "bader_charges_e": {"H1": 0.72, "F2": -0.72}}, {"state": "the surface without its Al atom and 3 F", "formula": "Al₃₁F₉₃", "other_starts_relaxed_by_dft_lie_higher_by_eV": [0.06, 0.1, 0.26, 0.53], "bonded_neighbours_Å": {"F113": "Al21 1.68", "F85": "Al16 1.67", "Al21": "F113 1.68, F88 1.82, F90 1.83, F87 1.83, F101 1.85, F89 1.87", "Al30": "F112 1.61, F73 1.71, F83 1.71, F108 1.75", "Al24": "F116 1.61, F106 1.71, F98 1.71, F104 1.71"}, "gap_eV": {"r²SCAN+rVV10": 6.67, "HSE06-D3(BJ)": 8.06}, "dipole_e_Å": 0.44, "positions_Å": "Al21 15.94 7.26 12.10; Al24 15.96 2.72 14.42; Al30 12.26 8.63 14.19; F85 12.39 5.20 13.55; F113 14.55 6.82 12.94"}, {"state": "AlH₃", "formula": "AlH₃", "bonded_neighbours_Å": {"Al1": "H3 1.58, H2 1.58, H4 1.58"}, "bader_charges_e": {"Al1": 2.27, "H2": -0.76, "H3": -0.76, "H4": -0.76}, "homo_lumo_gap_eV": {"r²SCAN+rVV10": 5.46, "HSE06-D3(BJ)": 6.05}, "positions_Å": "Al1 7.75 8.09 7.79; H2 9.26 8.27 7.39; H3 6.75 7.37 6.80; H4 7.23 8.63 9.19"}, {"state": "AlF₃", "formula": "AlF₃", "bonded_neighbours_Å": {"Al1": "F4 1.63, F3 1.63, F2 1.63"}, "bader_charges_e": {"Al1": 2.6, "F4": -0.87}}, {"state": "the surface without its Al atom and 3 F, with its other metal atoms free to change sites", "formula": "Al₃₁F₉₃", "other_starts_relaxed_by_dft_lie_higher_by_eV": [0.0, 0.1], "bonded_neighbours_Å": {"F88": "Al30 1.76, Al21 1.79", "F85": "Al16 1.80, Al30 1.84", "Al30": "F113 1.63, F88 1.76, F73 1.78, F85 1.84, F83 1.87", "F100": "Al24 1.64", "Al27": "F111 1.62, F108 1.68, F109 1.72, F107 1.72"}, "gap_eV": {"r²SCAN+rVV10": 6.77, "HSE06-D3(BJ)": 8.18}, "dipole_e_Å": 0.13}, {"state": "(AlH₃)₂", "formula": "Al₂H₆", "bonded_neighbours_Å": {"Al1": "H2 1.57, H3 1.57, H8 1.73, H4 1.73", "Al5": "H7 1.57, H6 1.57, H4 1.73, H8 1.73"}, "bader_charges_e": {"Al1": 2.3, "Al5": 2.3, "H8": -0.83}}, {"state": "SiH₄", "formula": "SiH₄", "bonded_neighbours_Å": {"Si1": "H2 1.48, H4 1.48, H3 1.48, H5 1.48"}, "bader_charges_e": {"Si1": 2.77, "H5": -0.69}}, {"state": "SiH₃F", "formula": "SiH₃F", "bonded_neighbours_Å": {"Si1": "H3 1.48, H2 1.48, H4 1.48, F5 1.60"}, "bader_charges_e": {"Si1": 2.96, "H4": -0.7, "F5": -0.87}}]}, "run_times": ["r²SCAN+rVV10 relaxation in our DFT code, with the learned potential PET-MAD choosing the steps, 15 runs (124 to 128 atoms): 43 to 238 s each on 16 vCPUs (AMD EPYC, Intel Xeon).", "r²SCAN+rVV10 single point in our DFT code, with a search for lower electronic states, 15 runs (124 to 128 atoms): 50 to 285 s each on 16 vCPUs (AMD EPYC, Intel Xeon, Intel Xeon Platinum 8488C).", "search for low forms with the learned potential PET-MAD and D3(BJ), 9 runs (124 to 128 atoms): 1,160 to 4,186 s each on 16 vCPUs (AMD EPYC, Intel Xeon).", "search for low forms with the learned potential PET-MAD and D3(BJ) (128 atoms): 2,065 s on 32 vCPUs (Intel Xeon).", "rev-vdW-DF2 single point in our DFT code, with a search for lower electronic states, 5 runs (124 to 128 atoms): 34 to 98 s each on 16 vCPUs (AMD EPYC, Intel Xeon).", "RPBE single point in our DFT code, with a search for lower electronic states, 5 runs (124 to 128 atoms): 24 to 78 s each on 16 vCPUs (AMD EPYC, Intel Xeon).", "HSE06-D3(BJ) single point in our DFT code, with a search for lower electronic states, 3 runs (124 to 128 atoms): 11 s each on one H200.", "ωB97M-V single point in our DFT code, with a search for lower electronic states, 3 runs (124 to 128 atoms): 23 to 42 s each on one H200.", "HSE06-D3(BJ) single point in our DFT code, with a search for lower electronic states, 2 runs (128 atoms): 14 s each on one H100.", "ωB97M-V single point in our DFT code, with a search for lower electronic states, 2 runs (128 atoms): 28 to 35 s each on one H100.", "search for a molecule's low forms with the learned potential OrbMol-v2, 7 runs (2 to 7 atoms): 9 to 21 s each on 8 vCPUs (AMD EPYC, Intel Xeon).", "r²SCAN+rVV10 relaxation of a molecule in our DFT code, with the learned potential OrbMol-v2 choosing the steps, 7 runs (2 to 8 atoms): 10 to 37 s each on 16 vCPUs (AMD EPYC).", "r²SCAN+rVV10 single point of a molecule in our DFT code, with a search for lower electronic states, 7 runs (2 to 8 atoms): 29 to 117 s each on 8 vCPUs (AMD EPYC, Intel Xeon).", "rev-vdW-DF2 single point of a molecule in our DFT code, with a search for lower electronic states, 7 runs (2 to 8 atoms): 16 to 48 s each on 8 vCPUs (AMD EPYC, Intel Xeon).", "RPBE single point of a molecule in our DFT code, with a search for lower electronic states, 7 runs (2 to 8 atoms): 8 to 49 s each on 8 vCPUs (AMD EPYC, Intel Xeon).", "HSE06-D3(BJ) single point of a molecule in our DFT code, with a search for lower electronic states, 7 runs (2 to 8 atoms): 19 to 70 s each on 8 vCPUs (AMD EPYC, Intel Xeon).", "ωB97M-V single point of a molecule in our DFT code, with a search for lower electronic states, 6 runs (2 to 5 atoms): 63 to 215 s each on 8 vCPUs (AMD EPYC, Intel Xeon).", "a run of our DFT code that needed more memory (8 atoms): 151 s on 8 vCPUs (Intel Xeon).", "ωB97M-V single point of a molecule in our DFT code, with a search for lower electronic states (8 atoms): 226 s on 16 vCPUs (Intel Xeon).", "r²SCAN+rVV10 single point of the bulk crystal in our DFT code, with a search for lower electronic states (8 atoms): 4 s on 16 vCPUs (AMD EPYC).", "rev-vdW-DF2 single point of the bulk crystal in our DFT code, with a search for lower electronic states (8 atoms): 4 s on 16 vCPUs (AMD EPYC).", "RPBE single point of the bulk crystal in our DFT code, with a search for lower electronic states (8 atoms): 3 s on 16 vCPUs (AMD EPYC).", "HSE06-D3(BJ) single point of the bulk crystal in our DFT code, with a search for lower electronic states (8 atoms): 42 s on 16 vCPUs (AMD EPYC).", "ωB97M-V single point of the bulk crystal in our DFT code, with a search for lower electronic states (8 atoms): 23 s on one H200."]}